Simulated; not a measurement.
{"formula": "BaGa2O4", "space_group": "Ama2", "property": "orbital make-up of the electronic states", "method": {"name": "r²SCAN, with Löwdin's projections of the states", "program": "our DFT code", "known_error": "In our tests on 61 crystals, our DFT code and VASP agreed within 0.05 eV on a centre and 1 point on a share nine times in ten, but another choice of orbitals often changes a share by 10 to 60% of itself, and typically moves a centre by 0.1 eV, or by 0.3 for an early metal's d and 0.7 for a metal's p."}, "notes": ["Our DFT code projects the states on free atoms' orbitals, made orthogonal by Löwdin's method, and our own script averages over energy, so counts and shares are approximate.", "A shell's centre is the mean energy of the middle 80% of its filled states, over all its element's atoms, and its marks are the means around their 10% and 90% points. Its count includes its share of the bonds, so a formally empty shell has one too.", "What a shell has below the lowest energy that is counted, as in the 2s bands of N, O and F, is left out, so its count can be short.", "Energies are from the valence-band top, and states are counted down to −12 eV, or −17 for Ba 5p and Ga 4s. A shell may have gaps between its marks, so its centre is a mean and needn't be a level. Weight in a distant band can pull a mark far out, and the centre too.", "The shares of the highest filled and the lowest empty state are means over any states that are degenerate with them. Those within 0.3 eV can differ, since a flatter band nearby can outweigh that state.", "The empty d shell of Ba is projected on for the shares, and not for the counts.", "The d shell of Ba is wide enough to take in part of the neighbours' states, so its weight in the filled states can be too high.", "These states are calculated without spin–orbit coupling, which would split Ba 5p.", "The remaining notes are on the crystal's structure and ground state.", "The gap in r²SCAN is typically 20 to 30% too narrow, by our tests."], "caution": "Some of these results are doubtful; see the notes after them.", "structure": {"cell": {"a": 8.887, "b": 9.323, "c": 5.334}, "sites": [["Ba", "4b", 0.25, 0.0035, 0], ["Ga", "8c", 0.053, 0.3276, 0.0229], ["O", "4a", 0, 0, 0.6642], ["O", "4b", 0.25, 0.3007, 0.1188], ["O", "8c", 0.0398, 0.3248, 0.6795]], "relaxed_in": "r²SCAN", "starting_structure": "a calculated one from the Open Quantum Materials Database"}, "values": {"filled_shells": {"Ba 5p": {"electrons_per_atom": 5.9, "centre_eV": -10.18, "lower_mark_eV": -10.4, "upper_mark_eV": -9.5}, "Ga 4s": {"electrons_per_atom": 0.5, "centre_eV": -5.05, "lower_mark_eV": -6.8, "upper_mark_eV": -3.2}, "Ga 4p": {"electrons_per_atom": 0.8, "centre_eV": -2.87, "lower_mark_eV": -7.8, "upper_mark_eV": -1.3}, "O 2p": {"electrons_per_atom": 5.1, "centre_eV": -1.54, "lower_mark_eV": -4.4, "upper_mark_eV": -0.3}}, "shares_within_0.3_eV_of_the_valence_band_top_percent": {"O 2p": 95, "Ba 5d": 1, "the rest": 3}, "shares_within_0.3_eV_of_the_conduction_band_bottom_percent": {"Ga 4s": 16, "O 2p": 11, "Ba 5d": 2, "Ga 4p": 2, "the rest": 68}, "shares_of_the_highest_filled_state_percent": {"O 2p": 96, "the rest": 4}, "shares_of_the_lowest_empty_state_percent": {"Ga 4s": 16, "O 2p": 8, "Ba 5d": 2, "Ga 4p": 1, "the rest": 73}}, "ground_state": {"method": "r²SCAN", "program": "our DFT code", "energy_above_hull_meV_per_atom": 11, "magnetic_order": "none"}, "notes_on_the_results": {"notes": ["The highest energy at which Ba 5p holds most of the states is −9.97 eV, and the next band begins 3.80 eV above that.", "The rest of the states lies in shells that aren't named, such as most elements' outer s, or in no orbital, as between the atoms. At the conduction-band bottom it is so large that the named shells are a poor description. Most metals' empty p shells aren't projected on, so their neighbours' counts and shares take in part of that weight.", "The remaining notes are on the crystal's structure and ground state.", "The crystal lies 11 meV per atom above another structure of this formula, one built by analogy with a form of BaFe₂O₄, in space group Cmc2_1."]}, "run_times": {"this_property": ["Our DFT code, r²SCAN single point with density of states, 2 runs (14 atoms, 108 k-points, 1,008-point k-mesh for the density of states): 22 to 28 s each on 16 vCPUs (AMD EPYC).", "Of these, the runs added for the analysis of the shells (methods run: r²SCAN) used 5.9 vCPU-minutes.", "Of these, the runs added for the analysis of the band edges (methods run: r²SCAN) used 7.5 vCPU-minutes.", "A calculation may also rest on runs that weren't added for it."]}}